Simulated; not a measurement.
{"formula": "C2H10BGa", "space_group": "P2_12_12_1", "property": "electric field gradients and quadrupole couplings", "method": {"name": "r²SCAN+rVV10", "program": "dft", "known_error": "In our tests on 74 crystals, 83 quadrupole couplings of various elements lay typically 10% from the measured ones, and within 25% four times in five, though small ones can be far off."}, "notes": ["The gradients are for atoms at rest. Vzz is the tensor's principal value of largest size. A coupling is the size of eQVzz/h, for the isotope's tabulated quadrupole moment Q (Stone, IAEA, INDC(NDS)-0833, 2021). A site's number counts its element's sites in the structure's order.", "Our tests had no ²H. Where water or a CH₃, NH₃ or NH₄ group turns, a measured coupling is an average, and can be far smaller.", "The remaining notes are on the crystal's structure and ground state.", "In a crystal of molecules, the gap in r²SCAN+rVV10 was typically 35 to 45% narrower than by G₀W₀ in our tests."], "caution": "Some of these results are doubtful; see the notes after them.", "values": {"sites": {"Ga": {"Vzz_1e21_V_per_m2": -31.3, "asymmetry": 0.69, "Vzz_axis": "at 87° to the line to its nearest atom, an H", "isotope": "69Ga", "quadrupole_coupling_size_MHz": 130, "highest_NQR_line_MHz": 69.7}, "B": {"Vzz_1e21_V_per_m2": -0.95, "asymmetry": 0.3, "isotope": "11B", "quadrupole_coupling_size_MHz": 0.936, "highest_NQR_line_MHz": 0.475}, "C1": {"Vzz_1e21_V_per_m2": 0.113, "asymmetry": 0.17}, "C2": {"Vzz_1e21_V_per_m2": -0.127, "asymmetry": 0.81}, "H1": {"Vzz_1e21_V_per_m2": 2.88, "asymmetry": 0.03, "isotope": "2H", "quadrupole_coupling_size_MHz": 0.199, "highest_NQR_line_MHz": 0.151}, "H2": {"Vzz_1e21_V_per_m2": 2.87, "asymmetry": 0.03, "isotope": "2H", "quadrupole_coupling_size_MHz": 0.198, "highest_NQR_line_MHz": 0.15}, "H3": {"Vzz_1e21_V_per_m2": 1.89, "asymmetry": 0.05, "isotope": "2H", "quadrupole_coupling_size_MHz": 0.131, "highest_NQR_line_MHz": 0.1}, "H4": {"Vzz_1e21_V_per_m2": 2.91, "asymmetry": 0.03, "isotope": "2H", "quadrupole_coupling_size_MHz": 0.201, "highest_NQR_line_MHz": 0.152}, "H5": {"Vzz_1e21_V_per_m2": 2.88, "asymmetry": 0.03, "isotope": "2H", "quadrupole_coupling_size_MHz": 0.199, "highest_NQR_line_MHz": 0.151}, "H6": {"Vzz_1e21_V_per_m2": 1.48, "asymmetry": 0.4, "isotope": "2H", "quadrupole_coupling_size_MHz": 0.102, "highest_NQR_line_MHz": 0.087}, "H7": {"Vzz_1e21_V_per_m2": 1.53, "asymmetry": 0.36, "isotope": "2H", "quadrupole_coupling_size_MHz": 0.106, "highest_NQR_line_MHz": 0.089}, "H8": {"Vzz_1e21_V_per_m2": 2.9, "asymmetry": 0.03, "isotope": "2H", "quadrupole_coupling_size_MHz": 0.201, "highest_NQR_line_MHz": 0.152}, "H9": {"Vzz_1e21_V_per_m2": 1.99, "asymmetry": 0.02, "isotope": "2H", "quadrupole_coupling_size_MHz": 0.138, "highest_NQR_line_MHz": 0.104}, "H10": {"Vzz_1e21_V_per_m2": 2.9, "asymmetry": 0.03, "isotope": "2H", "quadrupole_coupling_size_MHz": 0.201, "highest_NQR_line_MHz": 0.152}}}, "structure": {"cell": {"a": 6.085, "b": 7.293, "c": 11.181}, "sites": [["Ga", "4a", 0.1113, 0.072, 0.3686], ["B", "4a", 0.0327, 0.8597, 0.1288], ["C", "4a", 0.0757, 0.4024, 0.0451], ["C", "4a", 0.1054, 0.9082, 0.7908], ["H", "4a", -0.007, 0.8304, 0.8473], ["H", "4a", -0.0132, 0.7627, 0.4475], ["H", "4a", 0.0635, 0.4787, 0.3165], ["H", "4a", 0.0354, 0.0427, 0.7722], ["H", "4a", 0.0851, 0.4406, 0.9509], ["H", "4a", 0.0859, 0.7379, 0.2021], ["H", "4a", 0.0985, 0.3015, 0.4477], ["H", "4a", 0.1269, 0.8361, 0.7062], ["H", "4a", 0.1984, 0.9052, 0.0781], ["H", "4a", 0.241, 0.4079, 0.0825]], "relaxed_in": "r²SCAN+rVV10", "starting_structure": "a measured one from the Crystallography Open Database"}, "ground_state": {"method": "r²SCAN+rVV10", "program": "dft", "energy_above_hull_meV_per_atom": 92, "magnetic_order": "none"}, "notes_on_the_results": {"notes": ["By Löwdin's projections, Ga's p orbital along the axis of Vzz holds 0.59 electrons, and the two across it 0.32 each on average. These counts move charge from anions to cations, so they compare only between sites with like neighbours, and to about 0.03 electron. In our tests such counts followed large changes of a gradient, but not always those of about 10%.", "Where the asymmetry is near 1, Vzz's sign and axis say little.", "The remaining notes are on the crystal's structure and ground state.", "Its volume ends 12% smaller than in the measured structure from which it began. The calculation leaves out thermal and zero-point expansion."]}, "run_times": {"this_property": ["r²SCAN+rVV10 single point with electric field gradients (56 atoms, 90 k-points): 25 s on 16 vCPUs (Intel Xeon).", "r²SCAN+rVV10 single point (56 atoms, 90 k-points): 39 s on 16 vCPUs (Intel Xeon).", "Together these used 17 vCPU-minutes."]}}